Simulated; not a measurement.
{"formula": "Sb4O2S3", "space_group": "P-1", "property": "refractive index and optical absorption", "method": {"name": "r²SCAN+rVV10 by independent particles, moved to HSE06's gap, without excitons, local fields, phonons or spin–orbit coupling", "program": "dft", "known_error": "In our tests on 54 crystals with direct gaps over 1.2 eV, it missed the refractive index measured below the gap by 3% on average, while Abbe numbers were about a quarter too high, and absorption near the edge was often only half the measured."}, "notes": ["Local fields would lower the index and the absorption most for light polarised perpendicular to its layers. In our tests on four layered semiconductors, that index less the one within the layers was 0.2 to 0.6 too high, so a large birefringence may be half the real one, and a small one many times too small or of the wrong sign. If p, d or f levels of Sb form a band edge, spin–orbit coupling mixes them, which can brighten a weak or forbidden transition, though not one that parity forbids, and can shrink the spread between polarisations.", "The onsets share the error of HSE06's gap. In our tests on 150 semiconductors to which it gave 1 to 4 eV, HSE06 missed the measured gap by 0.3 eV on average, and was up to about 1 eV too narrow in ionic ones.", "Coordinates of k are in the reciprocal axes of the conventional cell.", "The remaining notes are on the crystal's structure and ground state.", "Without spin–orbit coupling, a narrow gap in r²SCAN+rVV10 of a compound of Sb, Te, Hg or Tl can be too wide as well as too narrow."], "values": {"refractive_index_at_long_wavelengths": 2.93, "electronic_permittivity": 8.6, "refractive_index_at_589_nm": 3.48, "refractive_index_at_589_nm_by_polarisation": {"at 27° from b": 3.05, "at 29° from a": 3.36, "at 36° from c": 3.96}, "birefringence_at_long_wavelengths": 0.244, "birefringence_at_589_nm": 0.906, "abbe_number": null, "onset_of_direct_absorption_at_1_per_μm_eV": 1.37, "onset_above_band_gap_eV": 0.16, "onset_of_direct_absorption_at_10_per_μm_eV": 2.09, "direct_absorption_at_589_nm_per_μm": 11, "efficiency_of_an_ideal_solar_cell_0.5_μm_thick_by_direct_absorption_percent": 27.5}, "structure": {"cell": {"a": 5.705, "b": 6.989, "c": 11.256, "alpha": 79.12, "beta": 77.74, "gamma": 84.71}, "sites": [["Sb", "2i", 0.1601, 0.4184, 0.1872], ["Sb", "2i", 0.1355, 0.1336, 0.6181], ["Sb", "2i", 0.2838, 0.6651, 0.5367], ["Sb", "2i", 0.3114, 0.2393, 0.9628], ["O", "2i", 0.1081, 0.6478, 0.4056], ["O", "2i", 0.3772, 0.3624, 0.5642], ["S", "2i", 0.0868, 0.7647, 0.0932], ["S", "2i", 0.2748, 0.0618, 0.4038], ["S", "2i", 0.4075, 0.5513, 0.824]], "relaxed_in": "r²SCAN+rVV10", "starting_structure": "a calculated one from the Alexandria database"}, "ground_state": {"method": "r²SCAN+rVV10", "program": "dft", "energy_above_hull_meV_per_atom": 100, "magnetic_order": "none"}, "notes_on_the_results": {"notes": ["Every transition is moved up by 0.45 eV, which makes the least direct gap 1.20 eV, as in HSE06. That is also its band gap.", "The transition across r²SCAN+rVV10's least direct gap, at the zone-boundary point k = (0, 0.5, 0.5), is weak: its Kane energy 2|p|²/m is 0.26 eV, as a mean over polarisations. The first transition at that point whose mean Kane energy is 1 eV or more lies 1.47 eV higher.", "Some polarisation reaches 1 per μm at 1.22 eV, and at 1.78 eV all of them do, a spread of 0.57 eV. The first polarisation lies at 35° from b and the last at 42° from a, 72° apart.", "Up to 8 eV, the mean ε₂, smoothed by 0.1 eV, has a peak of 11 at 4.5 eV.", "Light of 589 nm lies above the direct gap, so the index there is the real part of a complex one, which we haven't tested and which can change fast with the wavelength. The mean index doesn't rise from 656 nm to 486, where it is 3.50 and 3.34, so it has no Abbe number.", "Sunlight (AM1.5G) offers 39.8 mA/cm² above the band gap of 1.20 eV, of which a film 500 nm thick on a mirror, with no reflection at its front, absorbs 33.0. With only the radiative loss of a perfect absorber with that gap, a film's efficiency would be 27.5%."]}, "run_times": {"this_property": ["HSE06 single point with band energies (18 atoms, 40 k-points, bands at 6 k-points): 35 s on 32 vCPUs (AMD EPYC).", "r²SCAN+rVV10 single point with independent-particle optics (18 atoms, 84 k-points, 170 bands, k·p interpolation between the k-points): 41 s on 16 vCPUs (AMD EPYC).", "r²SCAN+rVV10 single point with independent-particle optics (18 atoms, 84 k-points, 1 k-point for the optics, 27 empty bands): 23 s on 16 vCPUs (AMD EPYC).", "Together these used 36 vCPU-minutes."]}}